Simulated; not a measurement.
{"series": "on hydroxylated α-Al₂O₃(0001), with 15.3 bridging OH per nm²: first TaL₅ binds at O–H and loses L as HL; and in this step H₂O replaces the grafted group's L with OH, releasing HL", "what_changes": "the ligand L", "about": "These values are gathered from the members' own records, and the series may have further members that aren't given here. A pair of members is compared in the methods that have both. The methods disagree on it if two put it in opposite orders, each by more than any stated margin, and it's otherwise too close to tell if one is within that margin. Signs are counted likewise. A percentage is null where the mean size is within the margin. Agreement between methods doesn't show that they're right.", "quantities": [{"quantity": "the barrier from the lowest earlier minimum on the surface to the saddle, in eV", "methods_and_checks": ["Plane-wave PAW DFT on slabs in VASP 6.6.1, with no zero-point terms. A learned potential proposed the structures, r²SCAN+rVV10 converged them, and any other method is a single point on those. This sort of step missed our check against measurements. Against 4 measured apparent activation energies, of silanes with silica's OH and of water with Al–CH₃, with zero-point terms added, r²SCAN+rVV10 was off by 0.27 eV on average (31% of their mean size), and too low in 2. On the same structures the error was 0.26 eV (30%) in HSE06-D3(BJ), 0.28 eV (33%) in rev-vdW-DF2, 0.48 eV (56%) in RPBE. Of 5 differences over 0.3 eV between those cases, r²SCAN+rVV10 had the right sign in 3, and was off by 0.45 eV (55%) on average. One reference was measured in supercritical CO₂, and one is our slope through two measured rates. No barrier of a metal precursor, or on a nitride, was checked. As a rough test of energies, one molecule's ligand exchanges in r²SCAN+rVV10 released this share of a whole cycle's measured heat, which includes the film's condensation: 72% for Al₂O₃. These checks, and any counts of repeated searches, are from calculations in our DFT code, another code. On our DFT code's structures for 81 cases, VASP's barriers and energies differed from that code's by a mean 0.016 eV in r²SCAN+rVV10 (1.4% of their mean size), by 0.009 eV or less in HSE06-D3(BJ) and RPBE (under 1%), and by 0.031 eV in rev-vdW-DF2 (3%). In the 38 quickest of 64 cases that were repeated whole, r²SCAN+rVV10's values differed by a median 0.013 eV (1%). But three of those searches ended with another path or site, and had values up to fourfold, or 1.5 eV, apart. RPBE has no dispersion term, so can put a state that dispersion binds, as it does a large adsorbed molecule, far too high. The methods' agreement is therefore also counted without it."], "members": [{"member": "Cl", "note": "Its own record lists a doubt.", "r²SCAN+rVV10": 0.93, "HSE06-D3(BJ)": 1.01, "rev-vdW-DF2": 0.93, "RPBE": 0.9}, {"member": "NMe₂", "note": "Its own record lists a doubt.", "r²SCAN+rVV10": 0.62, "HSE06-D3(BJ)": 0.78, "rev-vdW-DF2": 0.67, "RPBE": 0.72}], "agreement": {"margin": 0.03, "all methods but RPBE": {"on_each_member's_sign": {"agree": 2, "disagree": 0}, "on_each_pair's_order": {"agree": 1, "disagree": 0}}, "all methods": {"on_each_member's_sign": {"agree": 2, "disagree": 0}, "on_each_pair's_order": {"agree": 1, "disagree": 0}}, "HSE06-D3(BJ) against r²SCAN+rVV10": {"on_each_member's_sign": {"agree": 2, "disagree": 0}, "on_each_pair's_order": {"agree": 1, "disagree": 0}, "mean_difference": 0.12, "mean_absolute_difference_as_percent_of_the_mean_size": 15.5, "mean_absolute_difference_in_changes_between_members_as_percent_of_their_mean_size": 25.8}, "rev-vdW-DF2 against r²SCAN+rVV10": {"on_each_member's_sign": {"agree": 2, "disagree": 0}, "on_each_pair's_order": {"agree": 1, "disagree": 0}, "mean_difference": 0.025, "mean_absolute_difference_as_percent_of_the_mean_size": 3.2, "mean_absolute_difference_in_changes_between_members_as_percent_of_their_mean_size": 16.1}, "RPBE against r²SCAN+rVV10": {"on_each_member's_sign": {"agree": 2, "disagree": 0}, "on_each_pair's_order": {"agree": 1, "disagree": 0}, "mean_difference": 0.035, "mean_absolute_difference_as_percent_of_the_mean_size": 8.4, "mean_absolute_difference_in_changes_between_members_as_percent_of_their_mean_size": 41.9}}}, {"quantity": "the largest rise on the whole way from the reactants to the products, any desorption included, in eV", "methods_and_checks": ["Plane-wave PAW DFT on slabs in VASP 6.6.1, with no zero-point terms. A learned potential proposed the structures, r²SCAN+rVV10 converged them, and any other method is a single point on those. This sort of step missed our check against measurements. Against 4 measured apparent activation energies, of silanes with silica's OH and of water with Al–CH₃, with zero-point terms added, r²SCAN+rVV10 was off by 0.27 eV on average (31% of their mean size), and too low in 2. On the same structures the error was 0.26 eV (30%) in HSE06-D3(BJ), 0.28 eV (33%) in rev-vdW-DF2, 0.48 eV (56%) in RPBE. Of 5 differences over 0.3 eV between those cases, r²SCAN+rVV10 had the right sign in 3, and was off by 0.45 eV (55%) on average. One reference was measured in supercritical CO₂, and one is our slope through two measured rates. No barrier of a metal precursor, or on a nitride, was checked. As a rough test of energies, one molecule's ligand exchanges in r²SCAN+rVV10 released this share of a whole cycle's measured heat, which includes the film's condensation: 72% for Al₂O₃. These checks, and any counts of repeated searches, are from calculations in our DFT code, another code. On our DFT code's structures for 81 cases, VASP's barriers and energies differed from that code's by a mean 0.016 eV in r²SCAN+rVV10 (1.4% of their mean size), by 0.009 eV or less in HSE06-D3(BJ) and RPBE (under 1%), and by 0.031 eV in rev-vdW-DF2 (3%). In the 38 quickest of 64 cases that were repeated whole, r²SCAN+rVV10's values differed by a median 0.013 eV (1%). But three of those searches ended with another path or site, and had values up to fourfold, or 1.5 eV, apart. RPBE has no dispersion term, so can put a state that dispersion binds, as it does a large adsorbed molecule, far too high. The methods' agreement is therefore also counted without it."], "members": [{"member": "Cl", "note": "Its own record lists a doubt.", "r²SCAN+rVV10": 0.93, "HSE06-D3(BJ)": 1.01, "rev-vdW-DF2": 0.93, "RPBE": 0.9}, {"member": "NMe₂", "note": "Its own record lists a doubt.", "r²SCAN+rVV10": 0.62, "HSE06-D3(BJ)": 0.78, "rev-vdW-DF2": 0.67, "RPBE": 0.72}], "agreement": {"margin": 0.03, "all methods but RPBE": {"on_each_member's_sign": {"agree": 2, "disagree": 0}, "on_each_pair's_order": {"agree": 1, "disagree": 0}}, "all methods": {"on_each_member's_sign": {"agree": 2, "disagree": 0}, "on_each_pair's_order": {"agree": 1, "disagree": 0}}, "HSE06-D3(BJ) against r²SCAN+rVV10": {"on_each_member's_sign": {"agree": 2, "disagree": 0}, "on_each_pair's_order": {"agree": 1, "disagree": 0}, "mean_difference": 0.12, "mean_absolute_difference_as_percent_of_the_mean_size": 15.5, "mean_absolute_difference_in_changes_between_members_as_percent_of_their_mean_size": 25.8}, "rev-vdW-DF2 against r²SCAN+rVV10": {"on_each_member's_sign": {"agree": 2, "disagree": 0}, "on_each_pair's_order": {"agree": 1, "disagree": 0}, "mean_difference": 0.025, "mean_absolute_difference_as_percent_of_the_mean_size": 3.2, "mean_absolute_difference_in_changes_between_members_as_percent_of_their_mean_size": 16.1}, "RPBE against r²SCAN+rVV10": {"on_each_member's_sign": {"agree": 2, "disagree": 0}, "on_each_pair's_order": {"agree": 1, "disagree": 0}, "mean_difference": 0.035, "mean_absolute_difference_as_percent_of_the_mean_size": 8.4, "mean_absolute_difference_in_changes_between_members_as_percent_of_their_mean_size": 41.9}}}, {"quantity": "the saddle's energy from the gas, in eV", "methods_and_checks": ["Plane-wave PAW DFT on slabs in VASP 6.6.1, with no zero-point terms. A learned potential proposed the structures, r²SCAN+rVV10 converged them, and any other method is a single point on those. This sort of step missed our check against measurements. Against 4 measured apparent activation energies, of silanes with silica's OH and of water with Al–CH₃, with zero-point terms added, r²SCAN+rVV10 was off by 0.27 eV on average (31% of their mean size), and too low in 2. On the same structures the error was 0.26 eV (30%) in HSE06-D3(BJ), 0.28 eV (33%) in rev-vdW-DF2, 0.48 eV (56%) in RPBE. Of 5 differences over 0.3 eV between those cases, r²SCAN+rVV10 had the right sign in 3, and was off by 0.45 eV (55%) on average. One reference was measured in supercritical CO₂, and one is our slope through two measured rates. No barrier of a metal precursor, or on a nitride, was checked. As a rough test of energies, one molecule's ligand exchanges in r²SCAN+rVV10 released this share of a whole cycle's measured heat, which includes the film's condensation: 72% for Al₂O₃. These checks, and any counts of repeated searches, are from calculations in our DFT code, another code. On our DFT code's structures for 81 cases, VASP's barriers and energies differed from that code's by a mean 0.016 eV in r²SCAN+rVV10 (1.4% of their mean size), by 0.009 eV or less in HSE06-D3(BJ) and RPBE (under 1%), and by 0.031 eV in rev-vdW-DF2 (3%). In the 38 quickest of 64 cases that were repeated whole, r²SCAN+rVV10's values differed by a median 0.013 eV (1%). But three of those searches ended with another path or site, and had values up to fourfold, or 1.5 eV, apart. RPBE has no dispersion term, so can put a state that dispersion binds, as it does a large adsorbed molecule, far too high. The methods' agreement is therefore also counted without it."], "members": [{"member": "Cl", "note": "Its own record lists a doubt.", "r²SCAN+rVV10": 0.15, "HSE06-D3(BJ)": 0.3, "rev-vdW-DF2": 0.21, "RPBE": 0.61}, {"member": "NMe₂", "note": "Its own record lists a doubt.", "r²SCAN+rVV10": -0.05, "HSE06-D3(BJ)": 0.16, "rev-vdW-DF2": 0.05, "RPBE": 0.54}], "agreement": {"margin": 0.03, "all methods but RPBE": {"on_each_member's_sign": {"agree": 1, "disagree": 1}, "on_each_pair's_order": {"agree": 1, "disagree": 0}}, "all methods": {"on_each_member's_sign": {"agree": 1, "disagree": 1}, "on_each_pair's_order": {"agree": 1, "disagree": 0}}, "HSE06-D3(BJ) against r²SCAN+rVV10": {"on_each_member's_sign": {"agree": 1, "disagree": 1}, "on_each_pair's_order": {"agree": 1, "disagree": 0}, "mean_difference": 0.18, "mean_absolute_difference_as_percent_of_the_mean_size": 180.0, "mean_absolute_difference_in_changes_between_members_as_percent_of_their_mean_size": 30.0}, "rev-vdW-DF2 against r²SCAN+rVV10": {"on_each_member's_sign": {"agree": 1, "disagree": 1}, "on_each_pair's_order": {"agree": 1, "disagree": 0}, "mean_difference": 0.08, "mean_absolute_difference_as_percent_of_the_mean_size": 80.0, "mean_absolute_difference_in_changes_between_members_as_percent_of_their_mean_size": 20.0}, "RPBE against r²SCAN+rVV10": {"on_each_member's_sign": {"agree": 1, "disagree": 1}, "on_each_pair's_order": {"agree": 1, "disagree": 0}, "mean_difference": 0.525, "mean_absolute_difference_as_percent_of_the_mean_size": 525.0, "mean_absolute_difference_in_changes_between_members_as_percent_of_their_mean_size": 65.0}}}, {"quantity": "the adsorption energy, in eV", "methods_and_checks": ["Plane-wave PAW DFT on slabs in VASP 6.6.1, with no zero-point terms. A learned potential proposed the structures, r²SCAN+rVV10 converged them, and any other method is a single point on those. This sort of step missed our check against measurements. Against 4 measured apparent activation energies, of silanes with silica's OH and of water with Al–CH₃, with zero-point terms added, r²SCAN+rVV10 was off by 0.27 eV on average (31% of their mean size), and too low in 2. On the same structures the error was 0.26 eV (30%) in HSE06-D3(BJ), 0.28 eV (33%) in rev-vdW-DF2, 0.48 eV (56%) in RPBE. Of 5 differences over 0.3 eV between those cases, r²SCAN+rVV10 had the right sign in 3, and was off by 0.45 eV (55%) on average. One reference was measured in supercritical CO₂, and one is our slope through two measured rates. No barrier of a metal precursor, or on a nitride, was checked. As a rough test of energies, one molecule's ligand exchanges in r²SCAN+rVV10 released this share of a whole cycle's measured heat, which includes the film's condensation: 72% for Al₂O₃. These checks, and any counts of repeated searches, are from calculations in our DFT code, another code. On our DFT code's structures for 81 cases, VASP's barriers and energies differed from that code's by a mean 0.016 eV in r²SCAN+rVV10 (1.4% of their mean size), by 0.009 eV or less in HSE06-D3(BJ) and RPBE (under 1%), and by 0.031 eV in rev-vdW-DF2 (3%). In the 38 quickest of 64 cases that were repeated whole, r²SCAN+rVV10's values differed by a median 0.013 eV (1%). But three of those searches ended with another path or site, and had values up to fourfold, or 1.5 eV, apart. RPBE has no dispersion term, so can put a state that dispersion binds, as it does a large adsorbed molecule, far too high. The methods' agreement is therefore also counted without it."], "members": [{"member": "Cl", "note": "Its own record lists a doubt.", "r²SCAN+rVV10": -0.77, "HSE06-D3(BJ)": -0.71, "rev-vdW-DF2": -0.72, "RPBE": -0.29}, {"member": "NMe₂", "note": "Its own record lists a doubt.", "r²SCAN+rVV10": -0.67, "HSE06-D3(BJ)": -0.62, "rev-vdW-DF2": -0.62, "RPBE": -0.18}], "agreement": {"margin": 0.03, "all methods but RPBE": {"on_each_member's_sign": {"agree": 2, "disagree": 0}, "on_each_pair's_order": {"agree": 1, "disagree": 0}}, "all methods": {"on_each_member's_sign": {"agree": 2, "disagree": 0}, "on_each_pair's_order": {"agree": 1, "disagree": 0}}, "HSE06-D3(BJ) against r²SCAN+rVV10": {"on_each_member's_sign": {"agree": 2, "disagree": 0}, "on_each_pair's_order": {"agree": 1, "disagree": 0}, "mean_difference": 0.055, "mean_absolute_difference_as_percent_of_the_mean_size": 7.6, "mean_absolute_difference_in_changes_between_members_as_percent_of_their_mean_size": 10.0}, "rev-vdW-DF2 against r²SCAN+rVV10": {"on_each_member's_sign": {"agree": 2, "disagree": 0}, "on_each_pair's_order": {"agree": 1, "disagree": 0}, "mean_difference": 0.05, "mean_absolute_difference_as_percent_of_the_mean_size": 6.9, "mean_absolute_difference_in_changes_between_members_as_percent_of_their_mean_size": 0.0}, "RPBE against r²SCAN+rVV10": {"on_each_member's_sign": {"agree": 2, "disagree": 0}, "on_each_pair's_order": {"agree": 1, "disagree": 0}, "mean_difference": 0.485, "mean_absolute_difference_as_percent_of_the_mean_size": 67.4, "mean_absolute_difference_in_changes_between_members_as_percent_of_their_mean_size": 10.0}}}, {"quantity": "the reaction energy, in eV", "methods_and_checks": ["Plane-wave PAW DFT on slabs in VASP 6.6.1, with no zero-point terms. A learned potential proposed the structures, r²SCAN+rVV10 converged them, and any other method is a single point on those. This sort of step missed our check against measurements. Against 4 measured apparent activation energies, of silanes with silica's OH and of water with Al–CH₃, with zero-point terms added, r²SCAN+rVV10 was off by 0.27 eV on average (31% of their mean size), and too low in 2. On the same structures the error was 0.26 eV (30%) in HSE06-D3(BJ), 0.28 eV (33%) in rev-vdW-DF2, 0.48 eV (56%) in RPBE. Of 5 differences over 0.3 eV between those cases, r²SCAN+rVV10 had the right sign in 3, and was off by 0.45 eV (55%) on average. One reference was measured in supercritical CO₂, and one is our slope through two measured rates. No barrier of a metal precursor, or on a nitride, was checked. As a rough test of energies, one molecule's ligand exchanges in r²SCAN+rVV10 released this share of a whole cycle's measured heat, which includes the film's condensation: 72% for Al₂O₃. These checks, and any counts of repeated searches, are from calculations in our DFT code, another code. On our DFT code's structures for 81 cases, VASP's barriers and energies differed from that code's by a mean 0.016 eV in r²SCAN+rVV10 (1.4% of their mean size), by 0.009 eV or less in HSE06-D3(BJ) and RPBE (under 1%), and by 0.031 eV in rev-vdW-DF2 (3%). In the 38 quickest of 64 cases that were repeated whole, r²SCAN+rVV10's values differed by a median 0.013 eV (1%). But three of those searches ended with another path or site, and had values up to fourfold, or 1.5 eV, apart. RPBE has no dispersion term, so can put a state that dispersion binds, as it does a large adsorbed molecule, far too high. The methods' agreement is therefore also counted without it."], "members": [{"member": "Cl", "note": "Its own record lists a doubt.", "r²SCAN+rVV10": 0.01, "HSE06-D3(BJ)": 0.12, "rev-vdW-DF2": 0.05, "RPBE": -0.02}, {"member": "NMe₂", "note": "Its own record lists a doubt.", "r²SCAN+rVV10": -0.87, "HSE06-D3(BJ)": -0.82, "rev-vdW-DF2": -0.8, "RPBE": -1.32}], "agreement": {"margin": 0.03, "all methods but RPBE": {"on_each_member's_sign": {"agree": 1, "disagree": 0, "too_close_to_tell": 1}, "on_each_pair's_order": {"agree": 1, "disagree": 0}}, "all methods": {"on_each_member's_sign": {"agree": 1, "disagree": 0, "too_close_to_tell": 1}, "on_each_pair's_order": {"agree": 1, "disagree": 0}}, "HSE06-D3(BJ) against r²SCAN+rVV10": {"on_each_member's_sign": {"agree": 1, "disagree": 0, "too_close_to_tell": 1}, "on_each_pair's_order": {"agree": 1, "disagree": 0}, "mean_difference": 0.08, "mean_absolute_difference_as_percent_of_the_mean_size": 18.2, "mean_absolute_difference_in_changes_between_members_as_percent_of_their_mean_size": 6.8}, "rev-vdW-DF2 against r²SCAN+rVV10": {"on_each_member's_sign": {"agree": 1, "disagree": 0, "too_close_to_tell": 1}, "on_each_pair's_order": {"agree": 1, "disagree": 0}, "mean_difference": 0.055, "mean_absolute_difference_as_percent_of_the_mean_size": 12.5, "mean_absolute_difference_in_changes_between_members_as_percent_of_their_mean_size": 3.4}, "RPBE against r²SCAN+rVV10": {"on_each_member's_sign": {"agree": 1, "disagree": 0, "too_close_to_tell": 1}, "on_each_pair's_order": {"agree": 1, "disagree": 0}, "mean_difference": -0.24, "mean_absolute_difference_as_percent_of_the_mean_size": 54.5, "mean_absolute_difference_in_changes_between_members_as_percent_of_their_mean_size": 47.7}}}]}